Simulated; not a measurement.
{"formula": "CsNa3Pa4O12", "space_group": "Im-3", "property": "refractive index and optical absorption", "method": {"name": "r²SCAN with spin–orbit coupling, by independent particles, with the shift that would give HSE06's gap without the coupling, and without excitons, local fields or phonons", "program": "dft", "known_error": "In our tests it missed 15 measured gaps of compounds of Tl, Pb or Bi by 0.4 eV on average, mostly too low, and eight refractive indices were 4% too high."}, "notes": ["Each transition is smeared by 0.1 eV, which limits how well an onset is placed.", "r²SCAN misplaces the f levels of Pa, so the transitions from or to them are unreliable.", "The remaining notes are on the crystal's structure and ground state.", "Few compounds of Pa have been made, so a missing competing phase is likelier than usual.", "Where empty 5f levels set the gap, that in r²SCAN can be far narrower than a hybrid functional's, and we haven't tested it against measurement.", "With spin–orbit coupling a gap in r²SCAN is usually too narrow, so it needn't be nearer the real one than the gap without."], "values": {"refractive_index_at_long_wavelengths": 1.96, "electronic_permittivity": 3.83, "refractive_index_at_589_nm": 2.0, "abbe_number": 35, "onset_of_direct_absorption_at_1_per_μm_eV": 4.92, "onset_above_band_gap_eV": 0.53, "onset_of_direct_absorption_at_10_per_μm_eV": 5.56, "direct_absorption_at_589_nm_per_μm": 0, "efficiency_of_an_ideal_solar_cell_0.5_μm_thick_by_direct_absorption_percent": 0.0}, "structure": {"cell": {"a": 8.497}, "sites": [["Cs", "2a", 0, 0, 0], ["Na", "6b", 0, 0.5, 0.5], ["Pa", "8c", 0.25, 0.25, 0.25], ["O", "24g", 0, 0.2056, 0.2946]], "relaxed_in": "r²SCAN", "starting_structure": "a calculated one from the Alexandria database"}, "ground_state": {"method": "r²SCAN", "program": "dft", "energy_above_hull_meV_per_atom": 28, "magnetic_order": "none"}, "notes_on_the_results": {"notes": ["Every transition is moved up by 1.54 eV, which without the coupling would make the least direct gap 5.14 eV, as in HSE06. The coupling narrows r²SCAN's least direct gap by 0.63 eV, to 2.97 eV, which the shift makes 4.51 eV. It narrows r²SCAN's band gap by 0.60 eV, and the same change turns the 4.99 eV in HSE06 into 4.39 eV.", "Direct absorption that is under 1 per μm, but can still matter in a thick piece, begins at the least direct gap of 4.51 eV.", "Up to 12 eV, the mean ε₂, smoothed by 0.1 eV, has peaks of 5.0 at 7.4 eV and 5.3 at 9.2 eV.", "Without the coupling, by the same functional and shift, absorption would reach 1 per μm at 5.35 eV, which is 0.36 eV above its band gap of 4.99 eV; the index at 589 nm would be 2.00; the Abbe number would be 35.1; a film's efficiency would be 0.0%."]}, "run_times": {"this_property": ["HSE06 single point with band energies (20 atoms, 3×3×3 k-mesh, bands at 3 k-points): 1.8 min on 16 vCPUs (Intel Xeon).", "r²SCAN+SOC single point with band energies (20 atoms, 3×3×3 k-mesh, with a search for the band edges over many further k-points): 11 s on 16 vCPUs (AMD EPYC).", "r²SCAN+SOC single point with independent-particle optics (20 atoms, 4×4×4 k-mesh, 20×20×20 k-mesh for the optics, 224 empty bands): 2.0 h on 32 vCPUs (Intel Xeon).", "r²SCAN single point with independent-particle optics (20 atoms, 4×4×4 k-mesh, 20×20×20 k-mesh for the optics, 192 bands): 2.6 min on 16 vCPUs (Intel Xeon).", "r²SCAN single point with independent-particle optics (20 atoms, 4×4×4 k-mesh, 192 bands, k·p interpolation between the k-points): 1.7 min on 4 vCPUs (Intel Xeon).", "Together these used 65 vCPU-hours."]}}